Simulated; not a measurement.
{"formula": "Rb4N2Br3", "space_group": "C2/c", "property": "electric field gradients and quadrupole couplings", "method": {"name": "r²SCAN+rVV10", "program": "dft", "known_error": "In our tests on 74 crystals, none a known magnet or with a U, 83 quadrupole couplings lay typically 10% from the measured ones, but small ones can be far off, and in four salts with nearly degenerate d orbitals Fe's Mössbauer splittings were mostly 1.6 to 3 times too large."}, "notes": ["The gradients are for atoms at rest. Vzz is the tensor's principal value of largest size. A coupling is the size of eQVzz/h, for the isotope's tabulated quadrupole moment Q (Stone, IAEA, INDC(NDS)-0833, 2021). A site's number counts its element's sites in the structure's order.", "The gradients are those of the magnetic state, whose order, uneven filling of the orbitals or slight distortion can give a site a gradient or an asymmetry that the structure's symmetry forbids. Where it makes a site's atoms differ, the largest is given. An NQR line leaves out the hyperfine field of that order, which would split it.", "The remaining notes are on the crystal's structure and ground state.", "r²SCAN+rVV10 can choose the wrong magnetic order, or give one to a crystal that really has none."], "caution": "Some of these results are doubtful; see the notes after them.", "structure": {"cell": {"a": 16.001, "b": 9.201, "c": 8.492, "beta": 93.86}, "sites": [["Rb", "8f", 0.0489, 0.2238, 0.0077], ["Rb", "8f", 0.2185, 0.4262, 0.3043], ["N", "8f", 0.2249, 0.2879, 0.9679], ["Br", "4e", 0, 0.5056, 0.25], ["Br", "8f", 0.1322, 0.0994, 0.3816]], "relaxed_in": "r²SCAN+rVV10", "starting_structure": "a calculated one from the Alexandria database"}, "values": {"sites": {"Rb1": {"Vzz_1e21_V_per_m2": 3.73, "asymmetry": 0.31, "isotope": "87Rb", "quadrupole_coupling_size_MHz": 12.1, "highest_NQR_line_MHz": 6.12}, "Rb2": {"Vzz_1e21_V_per_m2": -2.29, "asymmetry": 0.9, "isotope": "87Rb", "quadrupole_coupling_size_MHz": 7.41, "highest_NQR_line_MHz": 4.17}, "N": {"Vzz_1e21_V_per_m2": 9.81, "asymmetry": 0.01, "isotope": "14N", "quadrupole_coupling_size_MHz": 4.85, "highest_NQR_line_MHz": 3.65}, "Br1": {"Vzz_1e21_V_per_m2": -3.73, "asymmetry": 0.59, "Vzz_axis": "at 49° to its shortest bond (to Rb)", "isotope": "79Br", "quadrupole_coupling_size_MHz": 27.9, "highest_NQR_line_MHz": 14.7}, "Br2": {"Vzz_1e21_V_per_m2": -2.09, "asymmetry": 0.9, "Vzz_axis": "at 34° to its shortest bond (to Rb)", "isotope": "79Br", "quadrupole_coupling_size_MHz": 15.6, "highest_NQR_line_MHz": 8.8}}}, "ground_state": {"method": "r²SCAN+rVV10", "program": "dft", "energy_above_hull_meV_per_atom": 51, "magnetic_order": "ferromagnetic", "kind_of_order_is_decided_in_this_method": false}, "notes_on_the_results": {"notes": ["By Löwdin's projections, Br1's p orbital along the axis of Vzz holds 1.94 electrons, and the two across it 1.93 each on average; Br2's p orbital along the axis of Vzz holds 1.93 electrons, and the two across it 1.93 each on average. These counts move charge from anions to cations, so they compare only between sites with like neighbours, and to about 0.03 electron. In our tests an imbalance of under 0.2 electron followed the gradient poorly.", "Where the asymmetry is near 1, Vzz's sign and axis say little.", "The remaining notes are on the crystal's structure and ground state.", "The magnetic order is undecided, since a rougher run with opposed spins, which are slight within the atomic spheres, ended near or below parallel spins and wasn't followed up.", "Where a spin is spread over several atoms, as here, the gap in r²SCAN+rVV10 was typically about half of HSE06's in our tests."]}, "run_times": {"this_property": ["r²SCAN+rVV10 single point with electric field gradients (18 atoms, 72 k-points, spin-polarised): 52 s on 16 vCPUs (Intel Xeon).", "r²SCAN+rVV10 single point (18 atoms, 72 k-points, spin-polarised): 81 s on 16 vCPUs (Intel Xeon).", "Together these used 35 vCPU-minutes."]}}